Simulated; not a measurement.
{"formula": "Ca3MnGa3Ge2", "space_group": "P-62m", "property": "orbital make-up of the electronic states", "method": {"name": "r²SCAN, with Löwdin's projections of the states", "program": "our DFT code", "known_error": "In our tests on 61 crystals, our DFT code and VASP agreed within 0.05 eV on a centre and 1 point on a share nine times in ten, but another choice of orbitals often changes a share by 10 to 60% of itself, and typically moves a centre by 0.1 eV, or by 0.3 for an early metal's d and 0.7 for a metal's p."}, "notes": ["Our DFT code projects the states on free atoms' orbitals, made orthogonal by Löwdin's method, and our own script averages over energy, so counts and shares are approximate.", "A shell's centre is the mean energy of the middle 80% of its filled states, over all its element's atoms, and its marks are the means around their 10% and 90% points. Its count includes its share of the bonds, so a formally empty shell has one too.", "Energies are from the Fermi level, and states are counted down to −12 eV, or −17 for Ga 4s, Ga 4p, Ge 4s and Ge 4p. A shell may have gaps between its marks, so its centre is a mean and needn't be a level. Weight in a distant band can pull a mark far out, and the centre too.", "Densities of states are of both spins, and are converged to about 5%, except beside narrow peaks and in dips. Those at the Fermi level are averaged over about 0.1 eV, so beside a steep edge they take in its tail.", "The rest of the states lies in shells that aren't named, such as most elements' outer s, or in no orbital, as between the atoms. Most metals' empty p shells aren't projected on, so their neighbours' counts and shares take in part of that weight.", "The empty d shell of Ca is projected on for the shares, and not for the counts.", "The d shell of Ca is wide enough to take in part of the neighbours' states, so its weight at the Fermi level can be too high.", "The remaining notes are on the crystal's structure and ground state.", "r²SCAN can give a metal moments that are too large, or that the real one lacks, and can choose the wrong order."], "caution": "The crystal's structure or ground state is in some doubt; see the notes after the results.", "structure": {"cell": {"a": 7.046, "c": 4.343}, "sites": [["Ca", "3f", 0.4284, 0, 0], ["Mn", "1a", 0, 0, 0], ["Ga", "3g", 0.7609, 0, 0.5], ["Ge", "2d", "1/3", "2/3", 0.5]], "relaxed_in": "r²SCAN", "starting_structure": "a calculated one from the Alexandria database"}, "values": {"filled_shells": {"Mn 3d": {"electrons_per_atom": 5.5, "centre_eV": -3.1, "lower_mark_eV": -3.9, "upper_mark_eV": -1.1}, "Ga 4s": {"electrons_per_atom": 1.3, "centre_eV": -6.05, "lower_mark_eV": -9.2, "upper_mark_eV": -1.9}, "Ga 4p": {"electrons_per_atom": 2.5, "centre_eV": -2.64, "lower_mark_eV": -7.5, "upper_mark_eV": -0.5}, "Ge 4s": {"electrons_per_atom": 1.5, "centre_eV": -8.17, "lower_mark_eV": -9.7, "upper_mark_eV": -3.9}, "Ge 4p": {"electrons_per_atom": 3.5, "centre_eV": -2.04, "lower_mark_eV": -5.4, "upper_mark_eV": -0.5}}, "states_at_the_fermi_level_per_eV_per_atom": 0.32, "mean_states_per_eV_per_atom_in_ranges_from_the_fermi_level": {"−1.5 to 0 eV": 0.56, "−0.3 to 0 eV": 0.38, "0 to 0.3 eV": 0.25, "0 to 1.5 eV": 0.36}, "shares_at_the_fermi_level_percent": {"Ge 4p": 28, "Ga 4p": 21, "Ca 3d": 21, "Mn 3d": 19, "Ga 4s": 5, "Ge 4s": 1, "the rest": 5}, "states_at_the_fermi_level_per_eV_per_atom_of_its_element": {"Ca 3d": 0.2, "Mn 3d": 0.56, "Ga 4s": 0.052, "Ga 4p": 0.2, "Ge 4s": 0.01, "Ge 4p": 0.41}}, "ground_state": {"method": "r²SCAN", "program": "our DFT code", "energy_above_hull_meV_per_atom": 106, "magnetic_order": "antiferromagnetic"}, "notes_on_the_results": {"notes": ["Within 1.5 eV of the Fermi level the density of states, per eV and atom and averaged over about 0.1 eV, is highest (0.78) at −0.95 eV. It stays above half of that from −2.83 to −0.23 eV, which reaches beyond those 1.5 eV. Within 1.5 eV of the Fermi level it is lowest (0.22) at +0.55 eV.", "The remaining notes are on the crystal's structure and ground state.", "A non-collinear magnetic order, of which none was calculated, is likely to be lower.", "In its magnetic order, a distortion shifts atoms by up to 0.01 Å, which is averaged out in the structure that is given."]}, "run_times": {"this_property": ["Our DFT code, r²SCAN single point with density of states, 2 runs (18 atoms, 7×7×7 k-mesh, 12×12×12 k-mesh for the density of states, spin-polarised): 2.9 to 3.1 min each on 16 vCPUs (AMD EPYC).", "Of these, the runs added for the analysis of the shells (methods run: r²SCAN) used 50 vCPU-minutes.", "Of these, the runs added for the analysis of the Fermi level (methods run: r²SCAN) used 46 vCPU-minutes.", "A calculation may also rest on runs that weren't added for it."]}}